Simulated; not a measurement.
{"property": "hyperfine couplings of a paramagnetic defect, as ESR and ENDOR would see them", "host": "4H-SiC", "formula": "SiC", "defect": "an interstitial N", "symbol": "N_i", "charge": 0, "spin_S": "1/2", "method": "Every coupling is calculated by DFT, and not measured, in the plane-wave PAW program VASP 6.6.1 (a patched build), with the tensors as in Szász, Hornos, Marsman and Gali (Phys. Rev. B 88, 075202). Each is under its method's name: the screened hybrid HSE06; DD-PBE0, an unscreened hybrid with a share of 1/ε∞ = 0.151 of exact exchange (with ε∞ from r²SCAN in our DFT code); the meta-GGA r²SCAN; or the GGA PBEsol. With less exact exchange a trapped carrier tends to spread further. The cell has 160 sites, on r²SCAN's lattice from our DFT code, with the Γ point alone, a cutoff of 400 eV and the PAW files C, N and Si_GW. The starting structure and the spin came from an earlier search over sites, shapes and spins, in r²SCAN and HSE06 in our DFT code. HSE06 relaxed it at that spin, aiming at forces under 0.05 eV/Å. Each method was then made self-consistent at that one structure and spin, from HSE06's orbitals. To show the one k-point's error, which is probably smaller in the hybrids, PBEsol was also run on a 2×2×2 Monkhorst–Pack mesh. The contact term includes VASP's perturbative term for the core's polarisation at C and N, which VASP finds with a GGA's potential in every method. It leaves out the frozen core's polarisation at Si. The calculation is scalar-relativistic, with no spin–orbit coupling, and so has no g shift and no orbital term. It has no vibrations either. Nuclear spins, moments and abundances are from EasySpin's table, after Stone (IAEA INDC(NDS)-0658 and 0650).", "lab_check": "For nuclei other than transition-metal guests' own, the method passed its check against 73 measured couplings of 45 centres: HSE06's median error in a coupling's size was 7%, with 65 within 30%. DD-PBE0's was 7%, r²SCAN's 10% and PBEsol's 19%. HSE06's median error in 16 measured quadrupole couplings' sizes was 8%, and 58 of 71 centres had the point group of their source's model. Signs weren't checked, and many of the measured values were read from abstracts or from others' tables. Another 8 measured centres have no finished calculation.", "known_error": "In tests in HSE06 on a few centres, the largest coupling of the atom with the most spin changed by up to 7% in a cell twice as large (5 centres, in SiC, AlN, Si₃N₄ and HfO₂), by up to 3% with a higher cutoff and finer grids (9 centres), and by under 1% when relaxed further (10). In the first two of those tests, weaker couplings changed by up to 11% and 6%. All of those were at the Γ point. For five more centres in smaller cells of InGaZnO₄, In₂O₃ and ZnO, three of them at a mean-value point, the higher cutoff and finer grids changed none by over 4%. In narrower gaps the spin reaches further, and the errors are larger: for Se⁺ in Si, in PBEsol, 512 sites on a mesh changed the nearest Si's coupling by about 20%, and a weaker one by over a factor of two. Each PAW file was tested on a few small radicals or free ions, against all-electron X2C in PySCF in the same functional, with the coupling's operator by our own code. Each isotope below has VASP's error in a for the worst test with s-like spin, and for the worst with pure p or d spin, whose a comes from polarisation alone, where there was such a test. Those errors are percentages of the all-electron HSE06 value, and a positive one lies on the side away from zero. With p or d spin, much of r²SCAN's and PBEsol's difference from HSE06 in a is this error in the core's treatment, so b and the atoms' spins compare the functionals more fairly. The field gradients weren't tested in that way. Quadrupole couplings of B, Zn, Ga, Ge and In may be somewhat off. Searching 61 defects again, with three times the random moves, found a lower state at 7 of their 183 stable charges (4%).", "definitions": "Couplings are for H = S·A·I, with the state's whole spin S, and include the sign of the isotope's magnetic moment. The isotropic part a is the contact term. The axial part b is half of the dipolar principal value of largest size, so an axial tensor has a + 2b along its axis and a − b across it. At g = 2, 28.0 MHz splits a line by 1 mT. Vzz is the electric field gradient's principal value of largest size, and η is |Vxx − Vyy|/|Vzz|. In the methods other than HSE06, b and Vzz are from the principal values whose axes lie nearest to HSE06's. An atom's spin is the net spin, in electrons, of all the space that is nearer to it than to any other atom, so a vacancy's is shared among its neighbours. The parts by angular momentum are those within its PAW sphere, which misses much of a diffuse orbital and can take in some of a neighbour's. Places are in Å from the defect's middle. They and the axes are in the Cartesian frame of the primitive cell below. A small v is a vacancy.", "structure_in_HSE06": {"in_words": "One N lies 0.77 Å from a 4-fold site of C, with 1 C at 1.37 Å and 2 Si at 1.69 to 1.71 Å. Of the host's other atoms, these have drawn apart: Si–C from 1.90 to 2.49 Å and C–Si from 1.88 to 2.52 Å.", "atoms_as_element_x_y_z_spin": ["N 0.00 0.00 0.00 0.07", "C -0.01 -1.13 0.78 0.66", "Si 0.00 -0.47 -1.62 0.02", "Si 0.00 1.38 1.01 0.02", "C 0.00 1.29 -2.19 0.02", "Si 1.64 -1.67 1.21 0.01"]}, "spin_on_all_atoms_by_element": {"HSE06": {"C": 0.81, "N": 0.07, "Si": 0.11}, "DD-PBE0": {"C": 0.81, "N": 0.07, "Si": 0.12}, "r²SCAN": {"C": 0.82, "N": 0.07, "Si": 0.11}, "PBEsol": {"C": 0.78, "N": 0.08, "Si": 0.15}, "PBEsol on the mesh": {"C": 0.78, "N": 0.08, "Si": 0.14}}, "isotopes": {"¹⁴N": {"I": "1", "γ/2π_MHz/T": 3.078, "Q_barn": 0.02044, "natural_abundance_percent": 99.632, "tests_on_radicals": {"with s-like spin": {"all_electron_a_in_HSE06_MHz": 127, "VASP's_error_percent": {"HSE06": 2, "r²SCAN": 13, "PBEsol": 5}}, "with pure p spin": {"all_electron_a_in_HSE06_MHz": 26.2, "VASP's_error_percent": {"HSE06": 6, "r²SCAN": 67, "PBEsol": 22}}, "VASP's_error_in_b_in_HSE06_percent": 3}}, "¹³C": {"I": "1/2", "γ/2π_MHz/T": 10.708, "natural_abundance_percent": 1.07, "tests_on_radicals": {"with s-like spin": {"all_electron_a_in_HSE06_MHz": 288, "VASP's_error_percent": {"HSE06": 1, "r²SCAN": 9, "PBEsol": 5}}, "with pure p spin": {"all_electron_a_in_HSE06_MHz": 83.2, "VASP's_error_percent": {"HSE06": 5, "r²SCAN": 40, "PBEsol": 19}}, "VASP's_error_in_b_in_HSE06_percent": 3}}, "²⁹Si": {"I": "1/2", "γ/2π_MHz/T": -8.465, "natural_abundance_percent": 4.6832, "tests_on_radicals": {"with s-like spin": {"all_electron_a_in_HSE06_MHz": -416, "VASP's_error_percent": {"HSE06": 1, "r²SCAN": -5, "PBEsol": 2}}, "with pure p spin": {"all_electron_a_in_HSE06_MHz": -145, "VASP's_error_percent": {"HSE06": 3, "r²SCAN": -15, "PBEsol": 8}}, "VASP's_error_in_b_in_HSE06_percent": -1}}}, "about_the_shells": "No symmetry was imposed on the runs. The approximate point group has those of the crystal's operations that keep the nearby atoms within 0.07 Å (0.2 Å in a flexible network, if its bonds match), and the main spins and their couplings within 15%, in HSE06 or on a mesh if one was run. Spins and tensors are averaged over it, since the supercell and its k-point often have less symmetry than the defect. Where they split like nuclei by more than that, the group found is too low. A shell is the nuclei of one element that lie about as far from the defect's middle and whose principal values match within about 5% of the largest, by symmetry or by chance. Its values are their mean, and its place, neighbours and axis are those of one of them. Only the defect's own atoms, those with the most spin and the most strongly coupled are given, and none that lies nearly as close to the defect's image in the next cell. The values are for one frozen structure, whose spin can be gathered on fewer atoms than ESR finds. A real centre that hops or tunnels between like distortions shows their average, and one on another of the host's sites may differ.", "approximate_point_group": "Cs", "shells": [{"nucleus": "¹⁴N", "count": 1, "role": "the defect's own", "place_Å": "0.00 0.00 0.00", "from_the_nearest_atom_with_the_most_spin_Å": 1.37, "neighbours": "1 C at 1.37 Å and 2 Si at 1.69 to 1.71 Å", "spin_on_each_atom": {"HSE06": 0.071, "DD-PBE0": 0.072, "r²SCAN": 0.07, "PBEsol": 0.077, "PBEsol on the mesh": 0.078}, "spin_in_its_sphere_in_HSE06": {"p": 0.04}, "isotropic_a_MHz": {"HSE06": -2.1, "DD-PBE0": -2.11, "r²SCAN": 2.47, "PBEsol": -2.28, "PBEsol on the mesh": -2.32}, "core's_part_of_a_in_HSE06_MHz": -3.48, "axial_b_MHz": {"HSE06": 4.45, "DD-PBE0": 4.44, "r²SCAN": 4.32, "PBEsol": 4.39, "PBEsol on the mesh": 4.55}, "principal_values_in_HSE06_MHz": [6.79, -6.64, -6.46], "axis_of_b_in_HSE06": "0.00 0.58 0.82", "quadrupole_coupling_eQVzz/h_MHz": {"HSE06": -3.37, "DD-PBE0": -3.32, "r²SCAN": -3.34, "PBEsol": -3.07, "PBEsol on the mesh": -3.09}, "η_in_HSE06": 0.29}, {"nucleus": "¹³C", "count": 1, "role": "the one with the most spin in HSE06", "place_Å": "-0.01 -1.13 0.78", "neighbours": "1 N at 1.37 Å and 2 Si at 1.79 Å", "spin_on_each_atom": {"HSE06": 0.664, "DD-PBE0": 0.646, "r²SCAN": 0.664, "PBEsol": 0.594, "PBEsol on the mesh": 0.593}, "spin_in_its_sphere_in_HSE06": {"s": 0.021, "p": 0.348}, "isotropic_a_MHz": {"HSE06": 64.6, "DD-PBE0": 57.3, "r²SCAN": 114, "PBEsol": 45.5, "PBEsol on the mesh": 45.6}, "core's_part_of_a_in_HSE06_MHz": -74.2, "axial_b_MHz": {"HSE06": 64.2, "DD-PBE0": 63.0, "r²SCAN": 66.7, "PBEsol": 57.3, "PBEsol on the mesh": 57.3}, "principal_values_in_HSE06_MHz": [193, 1.56, -0.76], "axis_of_b_in_HSE06": "0.00 0.57 0.82"}, {"nucleus": "²⁹Si", "count": 2, "place_Å": "0.00 1.38 1.01", "from_the_nearest_atom_with_the_most_spin_Å": 2.52, "neighbours": "1 N at 1.71 Å and 3 C at 1.84 to 1.91 Å", "spin_on_each_atom": {"HSE06": 0.023, "DD-PBE0": 0.024, "r²SCAN": 0.023, "PBEsol": 0.025, "PBEsol on the mesh": 0.025}, "spin_in_its_sphere_in_HSE06": {"s": 0.008, "p": 0.009, "d": 0.008}, "isotropic_a_MHz": {"HSE06": -75.3, "DD-PBE0": -76.2, "r²SCAN": -79.1, "PBEsol": -78.4, "PBEsol on the mesh": -72.9}, "axial_b_MHz": {"HSE06": -4.43, "DD-PBE0": -4.43, "r²SCAN": -4.4, "PBEsol": -4.28, "PBEsol on the mesh": -4.37}, "principal_values_in_HSE06_MHz": [-84.2, -71.2, -70.5], "axis_of_b_in_HSE06": "0.00 0.86 0.50"}, {"nucleus": "²⁹Si", "count": 2, "place_Å": "-1.66 -1.68 1.20", "from_the_nearest_atom_with_the_most_spin_Å": 1.79, "neighbours": "4 C at 1.79 to 1.88 Å", "spin_on_each_atom": {"HSE06": 0.009, "DD-PBE0": 0.01, "r²SCAN": 0.005, "PBEsol": 0.013, "PBEsol on the mesh": 0.013}, "spin_in_its_sphere_in_HSE06": {"s": -0.004, "p": -0.011, "d": 0.013}, "isotropic_a_MHz": {"HSE06": 35.3, "DD-PBE0": 32.2, "r²SCAN": 37.3, "PBEsol": 26.0, "PBEsol on the mesh": 25.9}, "axial_b_MHz": {"HSE06": 0.96, "DD-PBE0": 0.82, "r²SCAN": 1.11, "PBEsol": 0.58, "PBEsol on the mesh": 0.61}, "principal_values_in_HSE06_MHz": [37.2, 34.6, 34.1], "axis_of_b_in_HSE06": "0.88 0.37 -0.30"}, {"nucleus": "¹³C", "count": 4, "place_Å": "-1.59 -3.39 0.47", "from_the_nearest_atom_with_the_most_spin_Å": 2.78, "neighbours": "4 Si at 1.85 to 1.90 Å", "spin_on_each_atom": {"HSE06": 0.025, "DD-PBE0": 0.025, "r²SCAN": 0.025, "PBEsol": 0.028, "PBEsol on the mesh": 0.028}, "spin_in_its_sphere_in_HSE06": {"s": 0.003, "p": 0.012}, "isotropic_a_MHz": {"HSE06": 16.9, "DD-PBE0": 16.5, "r²SCAN": 18.2, "PBEsol": 15.7, "PBEsol on the mesh": 15.9}, "core's_part_of_a_in_HSE06_MHz": -2.16, "axial_b_MHz": {"HSE06": 2.68, "DD-PBE0": 2.74, "r²SCAN": 2.82, "PBEsol": 2.91, "PBEsol on the mesh": 2.95}, "principal_values_in_HSE06_MHz": [22.2, 14.3, 14.1], "axis_of_b_in_HSE06": "0.38 0.93 0.04"}, {"nucleus": "¹³C", "count": 1, "place_Å": "0.00 1.29 -2.19", "from_the_nearest_atom_with_the_most_spin_Å": 3.83, "neighbours": "4 Si at 1.84 to 1.89 Å", "spin_on_each_atom": {"HSE06": 0.015, "DD-PBE0": 0.016, "r²SCAN": 0.016, "PBEsol": 0.019, "PBEsol on the mesh": 0.018}, "spin_in_its_sphere_in_HSE06": {"s": 0.002, "p": 0.008}, "isotropic_a_MHz": {"HSE06": 12.6, "DD-PBE0": 13.1, "r²SCAN": 13.8, "PBEsol": 14.8, "PBEsol on the mesh": 13.1}, "core's_part_of_a_in_HSE06_MHz": -1.36, "axial_b_MHz": {"HSE06": 1.71, "DD-PBE0": 1.78, "r²SCAN": 1.79, "PBEsol": 1.98, "PBEsol on the mesh": 2.02}, "principal_values_in_HSE06_MHz": [16.1, 11.0, 10.9], "axis_of_b_in_HSE06": "0.00 0.81 -0.58"}, {"nucleus": "²⁹Si", "count": 2, "place_Å": "-3.12 -4.22 1.09", "from_the_nearest_atom_with_the_most_spin_Å": 4.4, "neighbours": "4 C at 1.85 to 1.89 Å", "spin_on_each_atom": {"HSE06": 0.007, "DD-PBE0": 0.008, "r²SCAN": 0.008, "PBEsol": 0.009, "PBEsol on the mesh": 0.008}, "spin_in_its_sphere_in_HSE06": {"s": 0.002, "p": 0.004}, "isotropic_a_MHz": {"HSE06": -12.9, "DD-PBE0": -13.4, "r²SCAN": -14.4, "PBEsol": -15.0, "PBEsol on the mesh": -12.6}, "axial_b_MHz": {"HSE06": -1.38, "DD-PBE0": -1.42, "r²SCAN": -1.48, "PBEsol": -1.52, "PBEsol on the mesh": -1.47}, "principal_values_in_HSE06_MHz": [-15.6, -11.5, -11.5], "axis_of_b_in_HSE06": "0.85 0.34 -0.40"}, {"nucleus": "²⁹Si", "count": 1, "place_Å": "0.00 -4.20 1.09", "from_the_nearest_atom_with_the_most_spin_Å": 3.09, "neighbours": "4 C at 1.87 to 1.89 Å", "spin_on_each_atom": {"HSE06": 0.001, "DD-PBE0": 0.002, "r²SCAN": 0.001, "PBEsol": 0.002, "PBEsol on the mesh": 0.002}, "spin_in_its_sphere_in_HSE06": {"s": 0.001}, "isotropic_a_MHz": {"HSE06": -8.57, "DD-PBE0": -9.1, "r²SCAN": -8.54, "PBEsol": -10.5, "PBEsol on the mesh": -8.53}, "axial_b_MHz": {"HSE06": -0.69, "DD-PBE0": -0.68, "r²SCAN": -0.72, "PBEsol": -0.67, "PBEsol on the mesh": -0.64}, "principal_values_in_HSE06_MHz": [-9.95, -7.98, -7.77], "axis_of_b_in_HSE06": "0.00 0.98 -0.18"}], "agreement_between_methods": {"about": "Each is against HSE06. The overlap is 1 − Σ|s − s′|/Σ(|s| + |s′|) over all atoms, and is 1 where their spins are the same. The counts and the mean are over the shells above that have a principal value of 5 MHz or more in HSE06, and the mean is of the changes' sizes, in the principal value whose axis lies nearest to that of HSE06's largest.", "DD-PBE0": {"overlap_of_the_atoms'_spins": 0.98, "shells_with_the_same_sign_of_a": "8 of 8", "same_strongest_shell": true, "mean_change_in_the_largest_principal_value_percent": 4}, "r²SCAN": {"overlap_of_the_atoms'_spins": 0.99, "shells_with_the_same_sign_of_a": "7 of 8", "same_strongest_shell": true, "mean_change_in_the_largest_principal_value_percent": 16}, "PBEsol": {"overlap_of_the_atoms'_spins": 0.93, "shells_with_the_same_sign_of_a": "8 of 8", "same_strongest_shell": true, "mean_change_in_the_largest_principal_value_percent": 13}}, "host_crystal": {"space_group": "P6_3mc", "primitive_cell_Å": ["3.0779 0.0000 0.0000", "-1.5390 2.6655 0.0000", "0.0000 0.0000 10.0772"], "supercell_matrix": [[0, 4, 0], [2, -1, -1], [-5, -2, 0]], "nearest_image_Å": 12.3}, "run_times": ["a rough start in PBEsol or PBEsol+U, an HSE06 relaxation, and the couplings in HSE06 and then in the three other methods, and in PBEsol on a mesh, in VASP (161 atoms): 3,457 s on 16 vCPUs (AMD EPYC)."]}